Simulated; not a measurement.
{"formula": "CaZrO3", "space_group": "Pnma", "property": "relaxed structure and ground state", "method": {"name": "LAK", "program": "VASP 6.6.1", "in_general": "The crystal is relaxed with density functional theory in VASP, a plane-wave PAW code, using LAK, a meta-GGA functional, with spin. DFT starts from a learned potential's guess (PET-MAD or PET-OMat) where that lies near the starting structure, and from the starting structure too where the guess goes far. A few collinear magnetic orders are tried wherever a moment survives, and the relaxation keeps the starting symmetry unless such an order lowers it. All this is at 0 K, for perfectly ordered crystals, without zero-point energy, spin–orbit coupling, a Hubbard U or long-range dispersion forces. VASP gives the energies, forces and stresses, and our own optimiser moves the atoms and the cell, with the stress corrected for the finite cutoff."}, "structure": {"cell": {"a": 5.809, "b": 8.066, "c": 5.612}, "sites": [["Ca", "4c", 0.0519, 0.25, 0.4862], ["Zr", "4a", 0, 0, 0], ["O", "4c", 0.4573, 0.25, 0.6094], ["O", "8d", 0.2002, 0.5581, 0.6975]], "relaxed_in": "LAK", "starting_structure": "a measured one from the Crystallography Open Database", "before_relaxation": {"space_group": "Pnma", "cell": {"a": 5.759, "b": 8.007, "c": 5.583}, "sites": [["Ca", "4c", 0.0495, 0.25, 0.4878], ["Zr", "4a", 0, 0, 0], ["O", "4c", 0.4599, 0.25, 0.6044], ["O", "8d", 0.2, 0.5554, 0.6976]]}}, "values": {"volume_Å3_per_atom": 13.15, "density_g_per_cm3": 4.53, "formation_energy_eV_per_atom": -3.606, "band_gap_eV": 4.65, "least_direct_gap_eV": 4.65, "magnetic_order": "none"}, "measured": ["Measured at an unlisted temperature: a = 5.759 Å, b = 8.007 Å and c = 5.583 Å (Levin et al., Journal of Solid State Chemistry 175, 170, 2003; COD 1532747). The relaxed volume is 2.1% larger. In the measured cell, the relaxed fractional coordinates put every atom within 0.04 Å of its measured place."], "notes_on_the_results": {"notes": ["Relaxed CaZrO₃: space group Pnma, 20 atoms in the primitive cell, 13.15 Å³ per atom, 4.53 g/cm³", "Neighbours: Ca has 8 O at 2.34 to 2.89 Å [1 more O at 3.39 Å]. Zr has 6 O (2 at 2.11 and 4 at 2.12 Å) [ZrO₆ octahedron]. O1 has 2 Zr at 2.12 Å (144° apart) and 2 Ca at 2.34 and 2.45 Å. O2 has 2 Zr at 2.11 and 2.12 Å (146° apart) and 3 Ca (1 at 2.37, 1 at 2.66 and 1 at 2.89 Å). The shortest Ca–Zr distance is 3.29 Å and Ca–Ca 3.93 Å.", "Formation energy: −3.606 eV per atom, from fcc Ca (space group Fm-3m), hcp Zr (space group P6_3/mmc) and O₂ molecules.", "Magnetism: no moments survive from a start with parallel spins.", "Band gap (LAK): 4.65 eV, direct, at Γ."]}, "run_times": {"this_calculation": ["VASP, LAK single point, 2 runs (20 atoms): 8.2 min (24 k-points, spin-polarised, light settings) and 9.3 min (90 k-points) on 4 vCPUs (Intel Xeon).", "The learned potential PET-OMat, finite-difference Hessian to precondition DFT's relaxation (20 atoms): 10 s on 4 vCPUs (AMD EPYC).", "VASP, LAK relaxation (20 atoms, 24 k-points, 3 steps): 4.3 min on 16 vCPUs (AMD EPYC).", "VASP, LAK single point with band energies (20 atoms, 36 k-points, bands at 97 k-points): 8.8 min on 16 vCPUs (AMD EPYC).", "Together these used 4.7 vCPU-hours."]}}